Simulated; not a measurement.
{"formula": "Eu4Ge4O11", "space_group": "Cmm2", "property": "Mössbauer parameters", "of": {"nucleus": "151Eu"}, "method": {"name": "r²SCAN", "program": "dft", "known_error": "In our tests its isomer shifts missed 26 measured ones by 1.3 mm/s on average, of a range of 14."}, "notes": ["The parameters are for atoms at rest. Velocities are for the γ ray of 21.54 keV. The coupling is eQVzz, for the ground level's tabulated quadrupole moment Q of +903 mb (Stone, IAEA, INDC(NDS)-0833, 2021). A site's number counts its element's sites in the structure's order.", "The isomer shift is against EuF₃, from the density at the nucleus by a straight line that is fitted to the measured shifts of 26 sites. It spreads the shifts of Eu(II) about half as widely again as they are measured. For Eu(III) it has held only in oxides and a fluoride. Beside Cl and Br, r²SCAN left that ion partly divalent, and its shift 4 mm/s too low. We haven't compared this nucleus's calculated couplings with measured ones.", "Spin–orbit coupling is left out, which can move the gradients at and beside Eu. In our tests it moved some heavy elements' by next to nothing, and Bi's in Bi₂Se₃ by over half.", "The gradients are those of the magnetic state, whose order, uneven filling of the orbitals or slight distortion can give a site a gradient or an asymmetry that the structure's symmetry forbids.", "In a metal, Eu that is really trivalent or of intermediate valence can come out too nearly divalent, with a shift that is several mm/s too low.", "Where the asymmetry is near 1, the signs and Vzz's axis say little.", "A range runs over a site's atoms, which the magnetic state makes differ.", "The remaining notes are on the crystal's structure and ground state.", "r²SCAN puts Eu's filled 4f levels too high, which narrows the gap of a compound of divalent Eu or closes it, and its volume can be 5% too small.", "Without a U, r²SCAN can turn an insulating oxide or halide with moments into a metal.", "r²SCAN can choose the wrong magnetic order in a metal."], "caution": "The crystal's structure or ground state is in some doubt; see the notes after the results.", "values": {"sites": {"Eu1": {"isomer_shift_mm_per_s": -9.4, "quadrupole_coupling_mm_per_s": -11.63, "Vzz_1e21_V_per_m2": -9.25, "asymmetry": {"from": 0.37, "to": 0.41}, "Vzz_axis": "along b"}, "Eu2": {"isomer_shift_mm_per_s": -9.7, "quadrupole_coupling_mm_per_s": {"from": -12.43, "to": 11.68}, "Vzz_1e21_V_per_m2": {"from": -9.89, "to": 9.3}, "asymmetry": {"from": 0.73, "to": 0.9}}}, "mean_isomer_shift_mm_per_s": -9.5}, "structure": {"cell": {"a": 7.37, "b": 7.963, "c": 7.822}, "sites": [["Eu", "4e", 0, 0.2432, 0], ["Eu", "4e", 0, 0.2469, 0.4984], ["Ge", "4d", 0.2514, 0, 0.7494], ["Ge", "4d", 0.2619, 0, 0.2511], ["O", "2a", 0, 0, 0.215], ["O", "2a", 0, 0, 0.8019], ["O", "2b", 0, 0.5, 0.6927], ["O", "4c", 0.25, 0.25, 0.2509], ["O", "4c", 0.25, 0.25, 0.7494], ["O", "4d", 0.2021, 0, 0.5178], ["O", "4d", 0.2936, 0, 0.9828]], "relaxed_in": "r²SCAN", "starting_structure": "a calculated one from the Open Quantum Materials Database"}, "ground_state": {"method": "r²SCAN", "program": "dft", "energy_above_hull_meV_per_atom": 149, "magnetic_order": "ferromagnetic", "kind_of_order_is_decided_in_this_method": false}, "notes_on_the_results": {"notes": ["At Eu2, a coarser mesh of k-points changes the quadrupole coupling by 2.98 mm/s.", "No hyperfine field is given, since in our tests at Eu and Gd its contact part was 3 to 8 times the whole measured field.", "The remaining notes are on the crystal's structure and ground state.", "The crystal's relaxation began in space group P1 with 19 atoms in the primitive cell, and ended within 0.03 Å of the higher symmetry of space group Cmm2.", "The magnetic order is undecided, since the lowest states are too close to rank with confidence."]}, "run_times": {"this_property": ["r²SCAN single point with electric field gradients, 2 runs (19 atoms, spin-polarised): 17 min (392 k-points) and 50 min (800 k-points) on 16 vCPUs (Intel Xeon)."]}}